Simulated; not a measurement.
{"formula": "MgFe2Pd8", "space_group": "C2/m", "property": "plasma frequency and Fermi velocity", "method": {"name": "r²SCAN", "program": "The DFT code and BoltzTraP2 26.3.1", "known_error": "In our tests on 28 metals, its plasma frequencies missed the measured ones by 13% in the median and were mostly too high, most of all in the magnets Fe and FeSn, at 1.7 and 2.6 times the measured."}, "notes": ["BoltzTraP2 interpolated the bands from 2799 irreducible k-points. The sums over the Fermi surface are at 300 K, without spin–orbit coupling. The plasma frequency is Drude's, unscreened. All electrons are taken to have one mean free path λ, which isn't calculated. Correlations that make electrons heavier are left out.", "These are the figures of the magnetic order that is given, and can change much with that order.", "The remaining notes are on the crystal's structure and ground state.", "r²SCAN puts the magnetic metals Cr, Fe and Co too low in energy beside many of their compounds, so one that has been made can seem unstable, most of all where that element is among its competing phases.", "r²SCAN can give a metal moments that are too large, or that the real one lacks, and can choose the wrong order."], "values": {"plasma_frequency_eV": 3.84, "rms_fermi_velocity_1e5_m_per_s": 3.99, "resistivity_times_mean_free_path_1e-16_ohm_m2": 17.9, "lowest_plasma_frequency_eV": 3.5, "highest_plasma_frequency_eV": 4.32, "resistivity_times_mean_free_path_along_best_axis_1e-16_ohm_m2": 16.1, "resistivity_times_mean_free_path_along_worst_axis_1e-16_ohm_m2": 19.5, "spin_polarisation_of_current_percent": 57}, "structure": {"cell": {"a": 13.761, "b": 3.967, "c": 6.173, "beta": 106.55}, "sites": [["Mg", "2a", 0, 0, 0], ["Fe", "4i", 0.276, 0, 0.3479], ["Pd", "4i", 0.1011, 0, 0.4655], ["Pd", "4i", 0.1809, 0, 0.9208], ["Pd", "4i", 0.3536, 0, 0.7949], ["Pd", "4i", 0.4551, 0, 0.2726]], "relaxed_in": "r²SCAN", "starting_structure": "a calculated one from the Alexandria database"}, "ground_state": {"method": "r²SCAN", "program": "dft", "energy_above_hull_meV_per_atom": 10, "magnetic_order": "ferromagnetic"}, "notes_on_the_results": {"notes": ["The plasma frequency is 4.32 eV at 19° from the normal to the ab plane, 3.64 at 19° from a and 3.50 along b, with a root mean square of 3.84.", "The resistivity times λ is 16.1 × 10⁻¹⁶ Ω m² at 24° from the normal to the ab plane, 18.4 along b and 19.5 at 3° from [10−1], with a harmonic mean of 17.9.", "The mean plasma frequency is 3.40 eV for the majority spin and 1.78 eV for the minority spin, which add in squares. In these sums the two spins have 0.11 and 0.41 states per eV and atom, with root-mean-square velocities of 7.84 and 2.08 × 10⁵ m/s. With one relaxation time, the current's spin polarisation is 57%, in favour of the majority spin."]}, "run_times": {"this_property": ["r²SCAN single point with band energies, 17 runs (11 atoms, 640 k-points, spin-polarised): from 32 s (bands at 128 k-points) to 2.3 min (bands at 320 k-points) on 16 vCPUs (AMD EPYC), summing to 14 min.", "BoltzTraP2, band interpolation and Boltzmann transport, 4 runs (11 atoms): from 18 s (12 bands, 128 irreducible k-points) to 81 s (14 bands, 2,799 irreducible k-points) on 4 vCPUs (AMD EPYC), summing to 2.9 min.", "Together these used 4.0 vCPU-hours."]}}